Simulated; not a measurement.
{"formula": "LaFe2Ga", "space_group": "Pmma", "property": "electric field gradients and quadrupole couplings", "method": {"name": "r²SCAN", "program": "dft", "known_error": "In our tests on 74 crystals, none a known magnet or with a U, 83 quadrupole couplings lay typically 10% from the measured ones, but small ones can be far off, and in four salts with nearly degenerate d orbitals Fe's Mössbauer splittings were mostly 1.6 to 3 times too large."}, "notes": ["The gradients are for atoms at rest. Vzz is the tensor's principal value of largest size. A coupling is the size of eQVzz/h, for the isotope's tabulated quadrupole moment Q (Stone, IAEA, INDC(NDS)-0833, 2021). A site's number counts its element's sites in the structure's order.", "The gradients are those of the magnetic state, whose order, uneven filling of the orbitals or slight distortion can give a site a gradient or an asymmetry that the structure's symmetry forbids. Where it makes a site's atoms differ, the largest is given. An NQR line leaves out the hyperfine field of that order, which would split it.", "The remaining notes are on the crystal's structure and ground state.", "r²SCAN puts the magnetic metals Cr, Fe and Co too low in energy beside many of their compounds, so one that has been made can seem unstable, most of all where that element is among its competing phases.", "r²SCAN can give a metal moments that are too large, or that the real one lacks, and can choose the wrong order."], "caution": "Some of these results are doubtful; see the notes after them.", "structure": {"cell": {"a": 5.176, "b": 4.007, "c": 7.266}, "sites": [["La", "2e", 0.25, 0, 0.3274], ["Fe", "2b", 0, 0.5, 0], ["Fe", "2e", 0.25, 0, 0.9167], ["Ga", "2f", 0.25, 0.5, 0.6988]], "relaxed_in": "r²SCAN", "starting_structure": "a calculated one from the Alexandria database"}, "values": {"sites": {"La": {"Vzz_1e21_V_per_m2": 2.46, "asymmetry": 0.34, "isotope": "139La", "quadrupole_coupling_size_MHz": 12.2, "highest_NQR_line_MHz": 2.59}, "Fe1": {"Vzz_1e21_V_per_m2": 7.2, "asymmetry": 0.09}, "Fe2": {"Vzz_1e21_V_per_m2": -7.1, "asymmetry": 0.98}, "Ga": {"Vzz_1e21_V_per_m2": 3.62, "asymmetry": 0.47, "Vzz_axis": "along a", "isotope": "69Ga", "quadrupole_coupling_size_MHz": 15.0, "highest_NQR_line_MHz": 7.75}}}, "ground_state": {"method": "r²SCAN", "program": "dft", "energy_above_hull_meV_per_atom": 92, "magnetic_order": "ferromagnetic", "kind_of_order_is_decided_in_this_method": false}, "notes_on_the_results": {"notes": ["By Löwdin's projections, Ga's p orbital along the axis of Vzz holds 0.79 electrons, and the two across it 0.86 each on average. These counts move charge from anions to cations, so they compare only between sites with like neighbours, and to about 0.03 electron. In our tests an imbalance of under 0.2 electron followed the gradient poorly.", "At La, Fe1 and Fe2, a coarser mesh of k-points may change the gradient by up to a quarter, or by 0.04 × 10²¹ V/m² where it is small.", "Where the asymmetry is near 1, Vzz's sign and axis say little.", "The remaining notes are on the crystal's structure and ground state.", "The magnetic order is undecided, since the lowest states are too close to rank with confidence."]}, "run_times": {"this_property": ["r²SCAN single point with electric field gradients, 2 runs (8 atoms, spin-polarised): 58 s (1,260 k-points) and 1.8 min (2,640 k-points) on 16 vCPUs (AMD EPYC).", "r²SCAN single point (8 atoms, 576 k-points, spin-polarised): 55 s on 16 vCPUs (AMD EPYC).", "Together these used 59 vCPU-minutes."]}}